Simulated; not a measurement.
{"formula": "Sr7Hf(BO3)6", "space_group": "R-3", "property": "point defect", "of": {"defect": "Hf on Sr's site", "site": ["Sr", "3a", 0, 0, 0]}, "method": {"name": "r²SCAN supercell at one k-point, searched from several starting structures in PBEsol, relaxed in VASP, given its energies by single points in our DFT code, corrected for its size, and set against HSE06's band edges", "program": "VASP 6.6.1 for the supercells' structures, with our DFT code for their energies, our DFT code for the band edges and the permittivity, and pydefect 0.10.1 for the correction", "known_error": "This sort of defect wasn't checked systematically, but donors' levels deeper than 0.1 eV were 0.4 eV from measured ones on average, and anion vacancies' 0.6 eV; formation energies were 0.5 eV off for Schottky and Frenkel pairs, nearly all in halides, and a like calculation of neutral oxygen vacancies was 0.8 eV off. All those tests but the oxygen vacancies' had VASP's energies for the supercells, and not our DFT code's. The cells weren't relaxed again in our DFT code, which would usually change the energies only slightly."}, "notes": ["Charges from +2 to 0 were calculated, in a supercell of 64 atoms whose images lie 9.6 Å apart. There, at one mean-value k-point, away from Γ, VASP relaxed twelve defect structures with PBEsol, and then, with r²SCAN, the best at each charge that the defect held. A relaxation stops, often at its first step in the second functional, once it is predicted to gain under 4 meV more in the first or 8 meV in the second, and that gain is counted. One that runs out of steps may have up to 50 meV left. The size correction (after Kumagai and Oba) uses a static permittivity of 10.5 to 11.1 by axis. Of two sites it is on the one that is lowest at a charge of +2, by 1.17 eV in PBEsol. Its other charges were started only there, and on another site its levels may differ.", "Each charge's spin was chosen at a k-point that splits degenerate levels, and in PBEsol unless another came close there, so a higher one may be the true one. Only the nearest neighbours are listed, so longer bonds may be left out. HSE06 often makes so wide a gap too narrow, by a few tenths of an eV or, in the widest, by over 2 eV, so levels may lie further from one edge or both than is given, and one just inside the true gap may be missed. The edges' error also passes into the formation energies of charged states, and of those with a shallow or localised carrier.", "The remaining notes are on the crystal's structure and ground state.", "The gap in r²SCAN is typically 20 to 30% too narrow, by our tests."], "caution": "Some of these results are doubtful; see the notes after them.", "values": {"host_band_gap_eV": 6.12, "stable_charges": null, "transition_levels": [{"charges": "+2/+1", "above_valence_band_eV": null, "below_conduction_band_eV": null}, {"charges": "+1/0", "above_valence_band_eV": null, "below_conduction_band_eV": null}], "formation_energy_with_fermi_level_at_valence_band_top_eV": {"+2": -6.82, "+1": null, "0": 3.59}, "formation_energy_with_fermi_level_in_mid_gap_eV": -0.69, "growth_for_these_energies": {"favours_the_defect": "most", "chemical_potentials_from_elements_at_0_K_eV": {"Hf": -2.67, "Sr": -2.38}, "in_equilibrium_with": ["solid SrHf(BO₃)₂ from OQMD", "solid HfB₂ from the Materials Project", "solid SrHfO₃ from the Materials Project"]}, "opposite_growth": {"chemical_potentials_from_elements_at_0_K_eV": {"Hf": -9.46, "Sr": -5.73}, "in_equilibrium_with": ["O₂ gas at 1000 K and 1 bar", "solid Sr₃(BO₃)₂ from the Materials Project", "solid SrB₂O₄ from the Materials Project"], "adds_to_formation_energy_eV": 3.43}, "unpaired_electrons": {"+2": 0, "+1": 1, "0": 0}}, "structure": {"cell": {"a": 12.497, "c": 9.413}, "sites": [["Sr", "3a", 0, 0, 0], ["Sr", "18f", 0.0406, 0.4628, 0.316], ["Hf", "3b", 0, 0, 0.5], ["B", "18f", 0.0553, 0.1988, 0.2429], ["O", "18f", 0.0067, 0.7428, 0.7992], ["O", "18f", 0.0399, 0.1561, 0.3844], ["O", "18f", 0.0475, 0.8669, 0.1581]], "relaxed_in": "r²SCAN", "starting_structure": "a calculated one from the Materials Cloud three-dimensional crystals database, as copied in the data set Massive Atomic Diversity"}, "ground_state": {"method": "r²SCAN", "program": "our DFT code", "energy_above_hull_meV_per_atom": 0, "magnetic_order": "none"}, "notes_on_the_results": {"notes": ["Aligned by the mean electrostatic potential, HSE06's valence-band top lies 0.83 eV below r²SCAN's, and its conduction-band bottom 0.30 eV above r²SCAN's, whose gap is 4.99 eV with the supercell's settings. These values leave out spin–orbit coupling, which hardly changes the ground state's gap. Unless it is said below, a deep level stays put while those edges move, so its depth changes by that edge's shift.", "The formation energies and levels are from single points in our DFT code with r²SCAN, at the same k-point, on the structures that VASP relaxed: the perfect cell's and the defect's at charges of +2, +1 and 0, and also as the trapped electron distorts it. The elements' energies are our DFT code's too, as the chemical potentials are. The structures, the spins, the orbitals that decide which states count and the relaxation that follows a capture are VASP's. So are r²SCAN's own gap and band edges above.", "The charges' crossing (+2/0) lies 5.20 eV above the valence-band top.", "At a charge of +2, it has 6 O at 2.10 Å, where Sr had 6 O at 2.51 Å. At a charge of 0, it has 6 O at 2.05 to 2.27 Å, where Sr had 6 O at 2.51 Å, and lies 0.4 Å off the site. At a charge of +1 the defect has the localised electron. 83% of its orbital is on one Hf. The Hf's 6 bonds to O, of 2.06 Å, lengthen by between 0.03 and 0.14 Å.", "The following capture's numbers are only for information, and aren't settled, since the energy of one of its two charges isn't. At a charge of +1 the defect can capture a hole from the valence-band top, which frees 4.65 eV. The atoms then move, by 3.1 amu^½ Å in mass-weighted distance, and give 1.26 eV to phonons, so the emission peaks at 3.39 eV. Of that relaxation, 0.35 eV is the correction for the cell's size, mostly for the ions' polarisation beyond it. The motion and its forces are only those within the cell. By the forces that set off that motion, the phonons' mean energy is 75 meV, and so the Huang–Rhys factor is 17. That makes the band 0.72 eV wide at half its height in the cold, and 0.76 eV at 300 K. The two states' parabolas cross 2.3 eV up, which is the classical barrier to capture without light. Any error in HSE06's gap passes into these energies.", "Where Hf has a partly filled d or f shell, its levels are less sure, since r²SCAN misplaces such a shell. No run was made at a negative charge, since the search stops where PBEsol shows no level of the defect's own for more electrons, so such a state isn't ruled out.", "At a charge of +1 the electron settles deeply on Hf, whose empty d levels r²SCAN may put far too low, so that charge's energy and levels aren't settled.", "These numbers aren't settled, and are only for information. The charges that came out stable are +2, +1 and 0. With the Fermi level at the valence-band top, the formation energy came out at −2.16 eV at a charge of +1. A localised carrier's energy is from an orbital of the distorted cell without it, and moves with its band edge from r²SCAN to HSE06. Counted from the valence-band top, the runs put the level (+2/+1) at 4.65 eV and the level (+1/0) at 5.75 eV.", "O₂ is taken as no richer than at 1000 K and 1 bar, and all else is at 0 K. With the Fermi level less than 3.41 eV above the valence-band top its energy is below zero, so it would form until it had pushed the Fermi level back."]}, "run_times": {"this_property": ["Our DFT code, HSE06 single point with band energies (32 atoms, 3×3×3 k-mesh, bands at 1 k-point): 1.9 min on 16 vCPUs (AMD EPYC).", "Our DFT code, r²SCAN single point with band energies (32 atoms, 54 k-points, bands at 4 k-points): 10 s on 16 vCPUs (AMD EPYC).", "Our DFT code, r²SCAN DFPT Γ-point phonons, permittivity and Born charges with their ground state (32 atoms, 3×3×3 k-mesh, further k-points of its own for the field's response): 76 s on 16 vCPUs (AMD EPYC).", "pydefect, finite-size charge corrections, 16 runs: 2 to 5 s each on 4 vCPUs (AMD EPYC), summing to 43 s.", "Our DFT code, r²SCAN single point, 5 runs (64 atoms, 1 k-point): from 17 s (charged cell) to 31 s (spin-polarised, charged cell) on 4 vCPUs (Intel Xeon), summing to 2.0 min.", "Our DFT code, r²SCAN single point with band energies (32 atoms, 54 k-points, bands at 12 k-points): 25 s on 4 vCPUs (Intel Xeon).", "Its runs, timed or not, include those on the perfect crystal, and any on an element, but not those behind its hull of competing phases."]}}